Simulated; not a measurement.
{"material": "amorphous SiO₂/largely crystalline HfO₂ with an oxide layer of 75% Sr and 25% Ta", "family": "dipole layers between amorphous silica and largely crystalline hafnia", "design": {"dopant": "Sr", "codopant": "Ta", "share": 25}, "added_cations_1e14_per_cm2": {"Sr": 5.44, "Ta": 1.81}, "method": "Learned potentials made this structure. NEP89 quenched the two films, and PET-MAD relaxed them, and then, with every mass set to 25 u, melted the middle of the stack at 5000 K, held it at 3200 K for 4.5 ps, cooled it to 1400 K in 9 ps and then to 100 K, and relaxed it. r²SCAN at 500 eV (PAW, Γ point, dipole correction) then relaxed it for up to 12 steps, towards 0.12 eV/Å. Atoms tagged 0 stayed where the potentials put them, and those tagged 2 moved as one body. The undoped stacks' and crystalline oxides' values were calculated beforehand in the DFT code, with the same PAW files. A threshold shift is the vacuum step of a blank, which is the same stack with a layer of HfO₂, less this stack's.", "check_against_measurements": "This method missed its check: for six elements, differences between mean shifts were 0.32 V off, where 0.25 was allowed and predicting no change gives 0.44. That supports a large change's direction, and not its size. The other quantities are unchecked. Measured with Sr alone, in other stacks: the most negative of five caps of unknown dose (Kirsch et al., Applied Physics Letters, 2008), whose shifts were 0.25 to 0.6 V in size (Sivasubramani et al., VLSI Symposium 2007).", "limits": "There is no silicon channel, gate metal or fixed charge, and the layer was put at the interface by hand. The potentials have no explicit long-range electrostatics. PET-MAD's energies favour large dipoles more than r²SCAN's do, so it probably exaggerates differences between layers. The slab's free faces can set its gap. The melt's height is fixed by an assumed volume for each oxide, which the added thickness mostly repeats.", "note": "This is one small glass. Its step scatters from glass to glass by 0.6 to 1.2 V, depending on the layer, so only the mean of many is a prediction. A state's shares are as the DFT code divides it among the atoms, and another division would give other shares.", "zero_of_the_shifts": "The blank only adds HfO₂ to HfO₂, which should shift nothing, yet its vacuum step lies 0.26 ± 0.05 V from that of the stack with no layer, for an unknown cause. So the zero of these shifts is unsure by about that much, and those from the blank were mostly more negative than the measured ones.", "threshold_shift_of_all_cells_V": {"mean": -0.908, "standard_error": 0.078, "cells": 128, "mean_from_the_stack_with_no_layer": -0.643}, "r2SCAN": {"vacuum_step_hafnia_less_silica_eV": -0.142, "slab_gap_eV": 2.943, "highest_filled_state_shares": {"O": 0.94, "Si": 0.04, "Hf": 0.01, "Sr": 0.01, "Ta": 0.0}, "lowest_empty_state_shares": {"O": 0.62, "Si": 0.35, "Hf": 0.0, "Sr": 0.03, "Ta": 0.0}, "threshold_shift_V": -1.466, "largest_force_left_eV_per_angstrom": 3.788, "dopants": {"Sr": {"effective_coordination_number": 5.45, "oxygen_bond_angstrom": 2.531, "share_of_its_oxygens_on_Si": 0.63, "share_of_its_oxygens_on_Hf": 0.47}, "Ta": {"effective_coordination_number": 4.63, "oxygen_bond_angstrom": 1.907, "share_of_its_oxygens_on_Si": 0.3, "share_of_its_oxygens_on_Hf": 0.5}}, "Si_O_Si_bridges": 39, "oxygens_on_one_Si": 17, "O_O_bonds": 0}, "structure_from_the_learned_potentials": {"cell_angstrom": [10.5, 10.5, 29.0], "elements": "O O O Si O Si O Si O O O Si Si O Si O Si O O Si O O O Si Si O O O Si Si O Si O Si O Si O Si O Si O O Si O Si O O O O Si O O O O O O O O O O Si O Si O Si O O O O O Si O Hf Hf O Hf O O O O O O Hf O Hf Hf O Hf O Hf O O O O O Hf Hf Hf O O Hf O Hf O O O O Hf Hf O O O Hf O O O Hf O O Hf O O O Hf O O O O O O Hf O Hf O O O Hf O O Hf O O Hf O Sr Sr Ta O O Ta O Sr Sr O O O Sr O O Sr O O O", "tags": "1110100110100011111010010000001110010101011001001011010100111100100011102221121221221211112211121112121211212121221211222122212121112122121212211111111111111111111", "positions_angstrom": [[2.44, 5.612, 9.665], [5.478, 3.162, 13.292], [4.376, 0.152, 9.624], [3.048, 6.274, 8.373], [5.404, 5.577, 9.542], [3.704, 4.766, 5.907], [3.866, 1.414, 7.418], [4.051, 0.804, 11.143], [3.939, 8.554, 14.134], [5.513, 8.206, 5.293], [6.014, 3.558, 10.885], [8.765, 9.824, 6.225], [5.03, 0.634, 8.235], [2.208, 0.648, 5.469], [7.264, 7.208, 16.702], [6.554, 8.405, 12.68], [5.622, 7.076, 8.934], [8.668, 7.248, 11.512], [8.418, 1.478, 9.77], [8.962, 6.721, 6.417], [3.769, 4.917, 11.619], [8.94, 5.704, 7.696], [10.147, 10.12, 5.381], [2.3, 5.64, 11.306], [7.987, 1.631, 8.212], [7.657, 6.452, 5.446], [0.04, 3.918, 8.854], [5.44, 9.821, 7.343], [5.764, 9.775, 5.736], [8.961, 4.293, 8.493], [1.942, 10.059, 14.61], [7.136, 7.455, 11.472], [0.936, 1.271, 9.166], [3.611, 1.467, 5.817], [2.461, 5.691, 5.304], [5.288, 4.986, 11.056], [8.666, 0.412, 7.415], [8.928, 1.433, 11.342], [1.766, 6.825, 7.551], [0.966, 10.24, 9.029], [6.324, 6.992, 7.49], [8.669, 4.482, 10.109], [5.527, 4.116, 14.602], [6.371, 1.542, 8.285], [6.106, 6.777, 5.885], [9.272, 0.039, 11.993], [8.414, 3.063, 7.563], [5.112, 5.533, 5.481], [0.832, 0.304, 17.5], [1.471, 6.856, 5.942], [6.456, 7.905, 10.024], [0.908, 9.092, 10.035], [4.819, 0.511, 5.141], [4.613, 5.465, 14.386], [8.879, 8.308, 6.822], [3.276, 2.145, 10.951], [3.632, 4.993, 7.528], [3.628, 3.132, 5.495], [2.899, 5.987, 17.642], [0.932, 4.681, 11.341], [3.406, 10.073, 13.818], [6.106, 6.113, 11.978], [1.202, 9.896, 5.887], [1.726, 8.403, 5.408], [6.211, 2.454, 12.065], [1.096, 9.805, 7.492], [4.09, 7.516, 8.571], [7.354, 10.024, 5.409], [3.324, 10.258, 12.2], [10.09, 2.589, 11.373], [10.221, 3.955, 10.541], [10.402, 6.494, 5.675], [4.239, 9.443, 23.425], [9.496, 9.438, 23.437], [5.386, 0.69, 23.859], [4.203, 9.353, 19.955], [9.226, 0.162, 19.409], [0.46, 2.438, 22.041], [2.647, 9.282, 18.78], [5.712, 5.942, 22.04], [5.382, 4.192, 23.854], [5.577, 2.323, 17.906], [4.235, 5.939, 23.425], [8.242, 2.438, 21.854], [7.713, 9.216, 19.313], [1.577, 0.69, 22.323], [6.758, 4.056, 20.206], [0.261, 3.892, 18.148], [9.768, 0.75, 15.183], [10.013, 6.092, 20.135], [0.463, 9.44, 22.042], [8.237, 5.941, 21.854], [1.328, 0.546, 20.147], [9.439, 8.021, 19.734], [4.323, 4.501, 19.675], [1.572, 7.688, 22.319], [5.227, 2.596, 19.769], [2.769, 5.905, 19.527], [1.351, 7.448, 20.208], [2.946, 0.694, 23.798], [10.441, 6.737, 16.281], [0.139, 7.684, 23.852], [5.893, 5.92, 19.598], [5.382, 7.69, 23.856], [6.831, 1.061, 15.713], [4.028, 0.964, 19.847], [8.2, 0.69, 23.816], [5.345, 7.251, 13.837], [4.236, 2.439, 23.427], [3.773, 0.429, 17.043], [2.985, 5.936, 21.836], [6.936, 7.533, 20.29], [1.573, 4.188, 22.32], [2.991, 9.451, 21.837], [1.343, 4.6, 20.125], [5.717, 9.443, 22.046], [8.608, 2.136, 19.726], [8.477, 6.421, 16.042], [2.942, 4.191, 23.793], [9.494, 2.435, 23.437], [0.457, 5.937, 22.037], [7.851, 8.531, 17.472], [8.197, 7.69, 23.81], [6.827, 4.19, 22.336], [0.139, 4.187, 23.855], [0.14, 4.478, 16.232], [2.989, 2.438, 21.836], [9.924, 8.565, 14.913], [2.943, 7.692, 23.788], [6.87, 1.158, 20.155], [0.498, 9.339, 19.201], [9.419, 4.116, 19.875], [9.491, 5.936, 23.436], [9.247, 2.566, 17.902], [8.196, 4.189, 23.81], [8.246, 9.448, 21.855], [2.439, 1.07, 18.45], [0.143, 0.687, 23.857], [4.325, 7.257, 19.868], [6.831, 0.691, 22.34], [5.778, 9.509, 18.895], [5.716, 2.44, 22.046], [6.826, 7.691, 22.337], [1.598, 6.782, 15.317], [3.254, 8.118, 16.606], [2.52, 4.629, 15.643], [5.115, 1.475, 16.178], [2.125, 6.955, 12.095], [4.563, 3.23, 15.62], [0.393, 9.952, 15.739], [6.21, 7.718, 15.531], [7.879, 10.049, 14.031], [0.187, 8.394, 12.165], [5.574, 1.016, 11.727], [4.38, 0.637, 14.509], [0.457, 8.474, 17.288], [8.715, 2.948, 15.525], [6.414, 6.289, 17.772], [0.024, 5.962, 18.253], [2.428, 3.019, 9.049], [6.984, 4.394, 15.059], [2.002, 2.923, 17.925], [7.771, 2.12, 12.354]]}, "structure_after_r2SCAN": {"cell_angstrom": [10.5, 10.5, 29.0], "elements": "O O O Si O Si O Si O O O Si Si O Si O Si O O Si O O O Si Si O O O Si Si O Si O Si O Si O Si O Si O O Si O Si O O O O Si O O O O O O O O O O Si O Si O Si O O O O O Si O Hf Hf O Hf O O O O O O Hf O Hf Hf O Hf O Hf O O O O O Hf Hf Hf O O Hf O Hf O O O O Hf Hf O O O Hf O O O Hf O O Hf O O O Hf O O O O O O Hf O Hf O O O Hf O O Hf O O Hf O Sr Sr Ta O O Ta O Sr Sr O O O Sr O O Sr O O O", "tags": "1110100110100011111010010000001110010101011001001011010100111100100011102221121221221211112211121112121211212121221211222122212121112122121212211111111111111111111", "positions_angstrom": [[2.391, 5.652, 9.658], [5.792, 3.465, 13.324], [4.46, 0.128, 9.64], [3.048, 6.274, 8.373], [5.376, 5.513, 9.445], [3.704, 4.766, 5.907], [3.866, 1.414, 7.418], [3.96, 0.881, 11.057], [3.247, 8.895, 13.978], [5.513, 8.206, 5.293], [6.04, 3.498, 10.803], [8.765, 9.824, 6.225], [5.03, 0.634, 8.235], [2.208, 0.648, 5.469], [6.546, 7.39, 16.148], [5.912, 8.473, 12.441], [5.609, 7.039, 8.914], [8.348, 7.417, 11.821], [8.463, 1.554, 9.751], [8.962, 6.721, 6.417], [3.756, 4.697, 11.477], [8.94, 5.704, 7.696], [10.147, 10.12, 5.381], [2.412, 5.585, 11.286], [7.987, 1.631, 8.212], [7.657, 6.452, 5.446], [0.04, 3.918, 8.854], [5.44, 9.821, 7.343], [5.764, 9.775, 5.736], [8.961, 4.293, 8.493], [1.196, 10.35, 14.074], [6.831, 7.488, 11.534], [0.985, 0.994, 9.436], [3.611, 1.467, 5.817], [2.461, 5.691, 5.304], [5.272, 4.9, 10.947], [8.666, 0.412, 7.415], [8.936, 1.468, 11.333], [1.766, 6.825, 7.551], [0.912, 9.99, 9.096], [6.324, 6.992, 7.49], [8.691, 4.568, 10.105], [4.972, 4.308, 14.558], [6.371, 1.542, 8.285], [6.106, 6.777, 5.885], [9.237, 0.051, 11.919], [8.414, 3.063, 7.563], [5.112, 5.533, 5.481], [0.198, 0.549, 17.116], [1.471, 6.856, 5.942], [6.437, 7.872, 9.973], [0.59, 8.714, 9.938], [4.819, 0.511, 5.141], [4.094, 5.591, 14.034], [8.879, 8.308, 6.822], [3.393, 2.289, 10.651], [3.632, 4.993, 7.528], [3.628, 3.132, 5.495], [2.02, 6.263, 17.188], [0.891, 4.867, 11.375], [2.738, 10.352, 13.497], [5.908, 6.09, 11.884], [1.202, 9.896, 5.887], [1.726, 8.403, 5.408], [6.164, 2.505, 12.078], [1.096, 9.805, 7.492], [4.09, 7.516, 8.571], [7.354, 10.024, 5.409], [2.915, 10.392, 11.872], [10.067, 2.69, 11.411], [10.221, 4.043, 10.562], [10.402, 6.494, 5.675], [3.6, 9.746, 22.986], [8.857, 9.741, 22.998], [4.747, 0.993, 23.42], [3.623, 9.651, 19.554], [8.55, 0.379, 18.913], [-0.179, 2.741, 21.601], [2.005, 9.594, 18.46], [5.072, 6.245, 21.601], [4.743, 4.496, 23.415], [4.642, 2.623, 17.477], [3.596, 6.242, 22.985], [7.603, 2.741, 21.415], [7.087, 9.42, 18.729], [0.938, 0.993, 21.883], [6.076, 4.383, 19.784], [-0.406, 4.171, 17.706], [9.034, 1.01, 14.915], [9.335, 6.347, 19.7], [-0.176, 9.743, 21.603], [7.598, 6.245, 21.414], [0.626, 0.875, 19.717], [8.768, 8.273, 19.248], [3.651, 4.814, 19.213], [0.933, 7.992, 21.879], [4.545, 2.904, 19.366], [2.112, 6.177, 19.088], [0.677, 7.716, 19.76], [2.307, 0.998, 23.358], [9.753, 6.977, 15.807], [-0.5, 7.987, 23.413], [5.249, 6.22, 19.168], [4.743, 7.993, 23.416], [6.071, 1.173, 15.337], [3.381, 1.237, 19.474], [7.561, 0.993, 23.376], [4.409, 7.391, 13.356], [3.598, 2.742, 22.988], [3.076, 0.557, 16.617], [2.346, 6.239, 21.396], [6.26, 7.849, 19.848], [0.934, 4.491, 21.88], [2.352, 9.754, 21.398], [0.667, 4.906, 19.675], [5.078, 9.746, 21.606], [8.012, 2.366, 19.297], [7.793, 6.676, 15.412], [2.303, 4.494, 23.354], [8.855, 2.739, 22.998], [-0.182, 6.24, 21.598], [7.182, 8.732, 16.874], [7.558, 7.994, 23.371], [6.188, 4.494, 21.897], [-0.5, 4.49, 23.415], [-0.53, 4.741, 15.782], [2.35, 2.741, 21.397], [9.291, 8.857, 14.606], [2.304, 7.995, 23.348], [6.216, 1.53, 19.68], [-0.125, 9.582, 18.784], [8.778, 4.355, 19.468], [8.852, 6.239, 22.997], [8.613, 2.824, 17.467], [7.557, 4.492, 23.371], [7.607, 9.751, 21.415], [1.806, 1.337, 18.069], [-0.496, 0.99, 23.418], [3.653, 7.547, 19.339], [6.192, 0.994, 21.9], [5.15, 9.806, 18.415], [5.077, 2.743, 21.607], [6.188, 7.994, 21.898], [0.807, 6.982, 14.629], [2.614, 8.41, 16.336], [1.841, 4.848, 15.219], [4.39, 1.67, 15.801], [2.609, 6.903, 12.15], [3.708, 3.321, 14.99], [-0.245, 10.28, 15.385], [5.36, 7.802, 15.082], [7.305, 10.117, 13.762], [0.049, 8.269, 12.352], [5.377, 1.092, 11.912], [3.581, 1.055, 14.078], [-0.086, 8.702, 16.844], [7.97, 3.261, 15.124], [5.834, 6.567, 17.378], [-0.803, 6.221, 17.783], [2.246, 2.864, 8.823], [5.998, 4.408, 15.851], [1.337, 3.172, 17.504], [7.713, 2.094, 12.306]]}, "run_times": ["melt and quench of 2 cells with the learned potential PET-MAD, 64 runs (163 atoms): 2,571 to 5,003 s each on 4 vCPUs (AMD EPYC, Intel Xeon).", "r²SCAN relaxation, 128 runs (163 atoms): 130 to 856 s each on 16 vCPUs (AMD EPYC, Intel Xeon).", "HSE06 single point, 4 runs (163 atoms): 419 to 709 s each on 16 vCPUs (AMD EPYC, Intel Xeon)."]}